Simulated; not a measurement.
{"formula": "La2ScCu", "space_group": "P4mm", "property": "plasma frequency and Fermi velocity", "method": {"name": "r²SCAN", "program": "The DFT code and BoltzTraP2 26.3.1", "known_error": "In our tests on 28 metals, its plasma frequencies missed the measured ones by 13% in the median and were mostly too high, most of all in the magnets Fe and FeSn, at 1.7 and 2.6 times the measured."}, "notes": ["BoltzTraP2 interpolated the bands from 630 irreducible k-points. The sums over the Fermi surface are at 300 K, without spin–orbit coupling. The plasma frequency is Drude's, unscreened. All electrons are taken to have one mean free path λ, which isn't calculated. Correlations that make electrons heavier are left out.", "These are the figures of the magnetic order that is given, and can change much with that order."], "caution": "The crystal's structure or ground state is in some doubt; see the notes after the results.", "structure": {"cell": {"a": 3.491, "c": 8.85}, "sites": [["La", "1a", 0, 0, 0], ["La", "1b", 0.5, 0.5, 0.337], ["Sc", "1a", 0, 0, 0.6269], ["Cu", "1b", 0.5, 0.5, 0.7698]], "relaxed_in": "r²SCAN", "starting_structure": "a calculated one from the Alexandria database"}, "values": {"plasma_frequency_eV": 3.25, "rms_fermi_velocity_1e5_m_per_s": 3.11, "resistivity_times_mean_free_path_1e-16_ohm_m2": 16.1, "lowest_plasma_frequency_eV": 1.37, "highest_plasma_frequency_eV": 3.86, "resistivity_times_mean_free_path_along_best_axis_1e-16_ohm_m2": 11.9, "resistivity_times_mean_free_path_along_worst_axis_1e-16_ohm_m2": 56.3}, "ground_state": {"method": "r²SCAN", "program": "dft", "energy_above_hull_meV_per_atom": 94, "magnetic_order": "antiferromagnetic"}, "notes_on_the_results": {"notes": ["The plasma frequency is 3.86 eV in the ab plane and 1.37 along c, with a root mean square of 3.25. On their own k-mesh, these sums have 1.12 states per eV and atom at the Fermi level.", "The resistivity times λ is 11.9 × 10⁻¹⁶ Ω m² in the ab plane and 56.3 along c, with a harmonic mean of 16.1.", "The remaining notes are on the crystal's structure and ground state.", "DFT often gives a metal weak moments that the real one lacks, so this one's may not be real."]}, "run_times": {"this_property": ["r²SCAN single point with band energies, 7 runs (8 atoms, 968 k-points, spin-polarised): from 52 s (bands at 112 k-points) to 4.1 min (bands at 630 k-points) on 16 vCPUs, summing to 18 min.", "BoltzTraP2, band interpolation and Boltzmann transport, 4 runs (8 atoms, 18 bands): from 6 s (56 irreducible k-points) to 11 s (630 irreducible k-points) on 4 vCPUs (AMD EPYC), summing to 31 s.", "Together these used 4.9 vCPU-hours."]}}